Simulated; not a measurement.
{"formula": "NdPO4", "space_group": "P2_1/c", "property": "the electronic and static permittivities, Born charges and optical vibrations at Γ", "method": {"name": "the dielectric response, starting from the crystal as relaxed in HSE06", "program": "our DFT code", "run_in": "HSE06", "as_run": ["Our DFT code calculated the response to a field and the vibrations at Γ by perturbation theory in HSE06, for the relaxed crystal. The force constants come from a coarser k-mesh than usual, and are corrected by the change that r²SCAN shows between the two."], "by_quantity": ["birefringence: HSE06, of the electrons alone, at long wavelengths; in size", "refractive index: HSE06, of the electrons alone, at long wavelengths"], "in_general": "Perturbation theory gives the electronic permittivity and, except in most magnets, the Born charges. Where it can't take the ground state's functional, another stands in. Harmonic vibrations give the ions' part. Against measurements, r²SCAN's electronic permittivity was typically 5% off (HSE06's 2%), at worst 31% high or 66% low, and the top frequency 3%. Across 120 crystals, r²SCAN's static permittivity was typically 4% off below 20, and 21% above. Our DFT code gives the electrons' response and force constants. A repeat uses VASP. Our own scripts take slopes where runs give only forces or Berry phases, impose symmetry and sum rules, find the modes, and apply Gonze and Lee's formulas.", "caveats": ["Our PAW files hold the 4f electrons of Nd in the core, as those of a trivalent ion, so its 4f moments and levels are left out unless a method treats that shell by name."]}, "notes": ["Our DFT code calculated the response to a field and the vibrations at Γ by perturbation theory in HSE06, for the relaxed crystal. The force constants come from a coarser k-mesh than usual, and are corrected by the change that r²SCAN shows between the two."], "structure": {"cell": {"a": 6.408, "b": 6.99, "c": 8.14, "beta": 125.89}, "sites": [["Nd", "4e", 0.1868, 0.1567, 0.2841], ["P", "4e", 0.3079, 0.661, 0.1968], ["O", "4e", 0.1173, 0.6691, 0.6182], ["O", "4e", 0.1885, 0.5047, 0.2498], ["O", "4e", 0.3373, 0.602, 0.0295], ["O", "4e", 0.4166, 0.2112, 0.1257]], "relaxed_in": "HSE06", "starting_structure": "a measured one from the Crystallography Open Database"}, "values": {"electronic_permittivity": 3.17, "static_permittivity": 11.0, "refractive_index": 1.779, "birefringence": 0.068, "lowest_optical_vibration_at_Γ_in_cm⁻¹": 88, "highest_vibration_at_Γ_without_the_longitudinal_shift_in_cm⁻¹": 1115, "highest_vibration_at_Γ_with_the_longitudinal_shift_in_cm⁻¹": 1194}, "notes_on_the_results": {"notes": ["Electronic permittivity ε∞, with the ions held: 3.09 along b, and from 3.08 to 3.33 in the plane of a and c, with a mean of 3.17. Well below the gap and above the vibrations, the mean gives a refractive index of 1.779, and the birefringence is 0.068.", "Born charges in e, as means over directions: Nd +4.08, P +3.59 (principal values +3.26, +3.39 and +4.11), O1 −1.93 (principal values −2.55, −1.73 and −1.52), O2 −1.92 (principal values −2.80, −1.89 and −1.07), O3 −1.92 (principal values −2.71, −1.83 and −1.23), O4 −1.88 (principal values −2.68, −1.93 and −1.05).", "Static permittivity, with the ions free and the cell held: 9.88 along b, and from 10.4 to 12.7 in the plane of a and c, with a mean of 11.0. Of the 7.82 that the ions add to the mean, 1.38 comes from the vibration at 203 cm⁻¹ (kinetic energy 54% O and 40% Nd), 1.12 from that at 179 cm⁻¹ (68% O and 23% Nd) and 1.08 from that at 162 cm⁻¹ (66% O, 24% Nd and 10% P). The lowest vibration that adds 0.1 or more is at 93 cm⁻¹ (84% Nd and 12% O), and adds 0.14. The polar vibrations' mean frequency, weighted by what each adds and taken over inverse squares, is 179 cm⁻¹.", "Optical vibrations at Γ, without the longitudinal shift, run from 88 to 1115 cm⁻¹, and number 69. The lowest one's kinetic energy is 85% Nd and 11% O, and the highest one's 58% O and 42% P. With the field that a long polar wave brings, the highest frequency in any direction is 1194 cm⁻¹."]}, "run_times": {"this_calculation": ["Our DFT code, HSE06 DFPT Γ-point phonons with their ground state (24 atoms, 12 k-points): 29 min on 16 vCPUs (Intel Xeon).", "Our DFT code, r²SCAN DFPT Γ-point phonons with their ground state, 2 runs (24 atoms): 2.1 min (12 k-points) and 3.5 min (36 k-points) on 16 vCPUs (AMD EPYC).", "Our DFT code, HSE06 single point (24 atoms, 12 k-points): 38 s on 16 vCPUs (AMD EPYC).", "Our DFT code, HSE06 DFPT permittivity and Born charges with their ground state (24 atoms, 12 k-points): 5.1 min on 16 vCPUs (Intel Xeon).", "Together these used 11 vCPU-hours."]}}